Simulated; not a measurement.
{"compound": "Ta(C2H6NO)(NMe2)4", "formula": "C10H30N5OTa", "g_per_mol": 417.3, "ligands_with_charges_guessed_from_their_bond_lengths": {"C2H6NO": "CN(C)[O-], bound by 1 N and 1 O", "NMe2": "C[N-]C, bound by 1 N"}, "crystal": "The start is a measured structure (Shu-Jian Chen et al., 2007, doi:10.1021/ja075076a; COD 4110163). As it's used here, it's in Pca2_1 and is made of molecules, with 8 C10H30N5OTa in a primitive cell.", "method": "Plane-wave PAW DFT in VASP 6.6.1, at 520 eV, without spin–orbit coupling. rev-vdW-DF2 relaxed the crystal, with its cell and in its starting symmetry unless a mode at Γ proved clearly unstable, and the free molecule. r²SCAN-D4, r²SCAN+rVV10 and, in all but the dearest crystals, PBE0-D4 are single points on those structures. The compound is taken to stay this crystal and to evaporate whole: melting, other crystal forms, the loss of a ligand and decomposition weren't calculated, so a value doesn't show that it can be sublimed. Each molecule is in a cube that keeps it over 9 Å from its images, with a dipole correction. The crystal's k-mesh is 2×1×1 for its energies, in a primitive cell of 11.9×16.1×17.0 Å, and repeats over at least 10.5 Å for its relaxation. PBE0's exact exchange is cut off at 7 Å in both phases. No larger or smaller molecule was tried in the vapour. Its vibrations weren't calculated, so it has no vapour pressure, and the crystal's stability is untested.", "known_errors": ["In a check against measurements, rev-vdW-DF2 met our marks for enthalpies and temperatures, but missed our mark for changes between like compounds. They're mostly halides, carbonyls, cyclopentadienyls and β-diketonates, with no amide or alkoxide. Some vibrations, single points and gases' shapes were redone after its first scores.", "On 69 measured crystals the enthalpy's mean error was 13% in rev-vdW-DF2, 13% in r²SCAN-D4, 19% in r²SCAN+rVV10 and 11% in PBE0-D4, with biases of +8%, +3%, +17% and +3%. Part of that is the measurements', as two of one compound differ by 13% on average, in the 39 that have several. In rev-vdW-DF2 the change between 92 like pairs was off by 14 kJ/mol (81% of its mean size), with the right sign in 40 of the 53 changes of 10 kJ/mol or more.", "On 29, the kelvins at which a measured pressure is reached were off by 8%, 12%, 8% and 12%, in that order of methods, and the pressures by a mean 1.0, 1.6, 1.0 and 1.7 powers of ten. For the 16 metal-organics, hypothetical packings included, log10 of the calculated pressure over the measured one averaged +1.2, +1.9, +0.1 and +2.4, and 9 M(acac)3's entropies of sublimation were 12 to 20% too high, which r²SCAN+rVV10's high enthalpies offset.", "Hypothetical packings were off by 24% in 25 enthalpies and 15% in 6 temperatures, in rev-vdW-DF2. The worst temperature, ZrBr4's, was off by -44%.", "A second DFT program, our DFT code, repeated 44 early crystals' static energies on the same structures. It differed by a mean 1.5% in r²SCAN+rVV10, but was always lower in rev-vdW-DF2: by 4 to 7% for compounds with carbon, and by up to 18% for halides.", "In small crystals, 680 eV (six tested) or finer grids (five) moved the static energies by 0.6% at most. Another 3 Å on the least vacuum and the mesh's least repeat (eleven) moved them by up to 0.3%, or 2% in SbI3. A larger cell for the vibrations moved six crystals' entropies by up to 1.6%, and their lowest optical modes by up to 7%, but in 39 whose first cell had forces of over 0.04 eV/Å it moved the entropy by up to 6%, and in 17 of those a low mode by 10 to 58%. ", "For a random 30 early molecules of over 35 atoms, a longer search of the gas's shapes, from another seed, gained at most 0.6 kJ/mol (0.3% of the static energy). "], "spin": {"net_unpaired_electrons": "0", "about": "No other spin of the crystal's own molecule was calculated."}, "sublimation": [{"change": "Ta(C2H6NO)(NMe2)4, crystal → Ta(C2H6NO)(NMe2)4, gas", "static_energy_kJ_per_mol": {"rev-vdW-DF2": 102.7, "r²SCAN-D4": 91.5, "r²SCAN+rVV10": 108.4, "PBE0-D4": 83.5, "range": "24.9 kJ/mol, 26% of their mean size"}, "enthalpy_at_298_K_kJ_per_mol_guessed_as_2RT_less": {"rev-vdW-DF2": 97.7, "r²SCAN-D4": 86.6, "r²SCAN+rVV10": 103.4, "PBE0-D4": 78.6, "range": "24.8 kJ/mol, 27% of their mean size"}}], "parts_of_the_first_static_energy_kJ_per_mol": {"parting_the_rigid_molecules_in_rev-vdW-DF2": 104.9, "their_relaxing_in_the_gas_in_rev-vdW-DF2": -2.2, "the_D4_term_of_r²SCAN-D4": 59.4, "the_D4_term_of_PBE0-D4": 91.7}, "in_rev-vdW-DF2": {"mean_bonds_Å": {"measured": {"Ta–O": 1.996, "Ta–N": 2.072}, "relaxed_crystal": {"Ta–O": 2.023, "Ta–N": 2.097}, "gas": {"Ta–O": 2.018, "Ta–N": 2.1}}, "crystal": {"density_g_per_cm3": 1.703, "short_contacts_between_molecules_Å": {"O···H": 2.25, "C···H": 2.67, "H···H": 2.17, "Ta···C": 4.29}, "space_group": "Pca2_1", "hall_symbol": "P 2c -2ac", "cell_Å_and_degrees": [16.978, 11.901, 16.112, 90.0, 90.0, 90.0], "fractional_sites": "Ta 0.0634 0.0066 0.2464; Ta 0.2036 0.5087 0.1018; O 0.0527 0.8375 0.2556; O 0.1460 0.4328 0.1959; N 0.0188 0.1343 0.3107; N 0.1294 0.0684 0.1514; N 0.9662 0.9919 0.1680; N 0.1648 0.9965 0.3175; N 0.0099 0.8691 0.3301; N 0.2138 0.6665 0.0611; N 0.2663 0.4062 0.0252; N 0.3004 0.5211 0.1792; N 0.1006 0.4795 0.0344; N 0.1279 0.5491 0.2159; C 0.0498 0.2477 0.2992; C 0.9553 0.1334 0.3711; C 0.2048 0.1265 0.1600; C 0.1095 0.0652 0.0633; C 0.9438 0.8964 0.1169; C 0.9182 0.0887 0.1456; C 0.2283 0.9205 0.2952; C 0.1855 0.0582 0.3919; C 0.0507 0.8225 0.4024; C 0.9285 0.8279 0.3248; C 0.1657 0.7633 0.0822; C 0.2735 0.6953 0.9997; C 0.3517 0.3912 0.0256; C 0.2335 0.3317 0.9620; C 0.3272 0.4233 0.2252; C 0.3471 0.6194 0.1994; C 0.0452 0.3880 0.0472; C 0.0811 0.5376 0.9577; C 0.1600 0.5771 0.2978; C 0.0423 0.5655 0.2141; H 0.0032 0.3053 0.2764; H 0.0984 0.2499 0.2543; H 0.0719 0.2825 0.3587; H 0.9758 0.1658 0.4321; H 0.9320 0.0482 0.3800; H 0.9061 0.1884 0.3507; H 0.2519 0.0824 0.1248; H 0.2225 0.1325 0.2254; H 0.2010 0.2128 0.1342; H 0.1047 0.1515 0.0376; H 0.0539 0.0208 0.0528; H 0.1565 0.0219 0.0273; H 0.8805 0.8749 0.1249; H 0.9790 0.8219 0.1326; H 0.9514 0.9142 0.0495; H 0.9288 0.1162 0.0806; H 0.9308 0.1605 0.1865; H 0.8543 0.0689 0.1500; H 0.2841 0.9664 0.2828; H 0.2135 0.8713 0.2395; H 0.2415 0.8600 0.3461; H 0.1975 0.0010 0.4453; H 0.1380 0.1159 0.4103; H 0.2402 0.1082 0.3827; H 0.0481 0.7297 0.4021; H 0.0214 0.8539 0.4587; H 0.1119 0.8514 0.4015; H 0.8999 0.8649 0.2702; H 0.8970 0.8546 0.3813; H 0.9272 0.7352 0.3212; H 0.2028 0.8349 0.1028; H 0.1239 0.7432 0.1321; H 0.1318 0.7930 0.0275; H 0.2460 0.7234 0.9407; H 0.3118 0.6230 0.9861; H 0.3111 0.7654 0.0222; H 0.3683 0.3033 0.0410; H 0.3798 0.4480 0.0703; H 0.3762 0.4089 0.9630; H 0.2619 0.3464 0.9008; H 0.1699 0.3442 0.9554; H 0.2444 0.2425 0.9783; H 0.3875 0.3971 0.2069; H 0.2876 0.3512 0.2151; H 0.3289 0.4400 0.2931; H 0.3471 0.6362 0.2675; H 0.3234 0.6943 0.1681; H 0.4098 0.6098 0.1810; H 0.0551 0.3469 0.1074; H 0.0506 0.3232 0.9977; H 0.9831 0.4177 0.0447; H 0.0836 0.4804 0.9029; H 0.1220 0.6075 0.9460; H 0.0202 0.5718 0.9594; H 0.1274 0.5316 0.3470; H 0.1533 0.6683 0.3068; H 0.2224 0.5545 0.2997; H 0.0203 0.5452 0.1520; H 0.0306 0.6544 0.2280; H 0.0137 0.5116 0.2612"}, "gas": {"Ta(C2H6NO)(NMe2)4": {"search": "The learned potential OrbMol-v2 relaxed 40 shaken starts, with any groups turned, and no other isomer tried. DFT relaxed the shape that it has in the crystal's start, and the potential's lowest. They ended within 0.3 kJ/mol.", "ligand_atoms_at_bonding_distance": "Ta has 5 N and 1 O", "dipole_D": 2.33, "structure_Å": "Ta -0.095 0.003 -0.065; O -0.261 1.777 0.884; N 1.297 -1.427 -0.116; N -1.592 -0.560 -1.316; N 0.797 1.127 -1.577; N -1.112 -0.877 1.510; N 0.971 1.335 1.506; C 1.034 -2.715 -0.747; C 2.646 -1.370 0.418; C -2.564 -1.620 -1.057; C -1.861 -0.012 -2.644; C 0.559 2.527 -1.887; C 1.596 0.530 -2.638; C -2.366 -0.314 1.981; C -0.766 -2.055 2.280; C 0.758 1.228 2.953; C 2.037 2.294 1.193; H 1.742 -2.901 -1.580; H 0.013 -2.758 -1.149; H 1.157 -3.546 -0.022; H 2.809 -2.160 1.180; H 2.840 -0.396 0.881; H 3.396 -1.531 -0.383; H -3.601 -1.229 -1.072; H -2.379 -2.097 -0.089; H -2.505 -2.396 -1.849; H -1.751 -0.793 -3.424; H -1.182 0.813 -2.877; H -2.903 0.361 -2.708; H 1.515 3.078 -2.031; H -0.006 3.014 -1.081; H -0.007 2.650 -2.836; H 1.071 0.553 -3.617; H 1.836 -0.517 -2.408; H 2.548 1.085 -2.780; H -3.203 -1.038 1.890; H -2.632 0.588 1.409; H -2.312 -0.027 3.054; H -0.707 -1.831 3.368; H 0.205 -2.457 1.962; H -1.528 -2.860 2.173; H 0.548 2.222 3.387; H 1.671 0.814 3.409; H -0.080 0.550 3.135; H 2.196 2.311 0.110; H 2.958 1.962 1.695; H 1.767 3.301 1.558"}}}, "run_times": ["r²SCAN single point on a molecule, to choose its spin, in VASP (47 atoms): 54 s on 16 vCPUs (Intel Xeon).", "rev-vdW-DF2 relaxation of a crystal and its cell in VASP (376 atoms): 4,060 s on 32 vCPUs (AMD EPYC).", "single points on a crystal, up to r²SCAN+rVV10, in VASP (376 atoms): 1,265 s on 32 vCPUs (AMD EPYC).", "single points on a crystal, up to PBE0, in VASP (376 atoms): 8,200 s on 32 vCPUs (AMD EPYC).", "rev-vdW-DF2 single point on a molecule in its crystal's shape, in VASP, 2 runs (47 atoms): 103 to 108 s each on 16 vCPUs (Intel Xeon).", "a search of a molecule's shapes, with the learned potential OrbMol-v2 (47 atoms): 256 s on 8 vCPUs (AMD EPYC).", "rev-vdW-DF2 relaxation of a molecule in VASP, 2 runs (47 atoms): 573 to 657 s each on 16 vCPUs (AMD EPYC).", "single points on a molecule, up to r²SCAN+rVV10, in VASP (47 atoms): 611 s on 16 vCPUs (AMD EPYC).", "single points on a molecule, up to PBE0, in VASP (47 atoms): 255 s on 16 vCPUs (AMD EPYC)."]}